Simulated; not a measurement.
{"series": "Ions by the loss of NH3 from HfClₙ(NH3), in the gas", "what_changes": "the number of Cl ligands, n", "about": "These values are gathered from the members' own records, and the series may have further members that aren't given here. A pair of members is compared in the methods that have both. The methods disagree on it if two put it in opposite orders, each by more than any stated margin, and it's otherwise too close to tell if one is within that margin. Signs are counted likewise. A percentage is null where the mean size is within the margin. Agreement between methods doesn't show that they're right.", "quantities": [{"quantity": "the threshold at 0 K of dissociative ionisation, in eV", "methods_and_checks": ["A threshold is the least energy that an electron has to bring for the parts at rest, with no barrier or resonance calculated, and a negative one means that the step gives out energy. Single points in PySCF, in a triple-zeta basis with diffuse functions (quadruple zeta for CCSD(T)), on ωB97X-D3(BJ) structures, with a shared spin–orbit shift and, unless the value is vertical, zero-point energy. A member may never have been made. Each ion has the lowest form that any start reached. Other isomers weren't searched for, and may lie lower. The check that follows covers only the members that are marked as within it. On 16 measured thresholds of dissociative ionisation (of halomethanes, three hydrides and three carbonyls), ωB97M-V is off by a mean of 0.25 eV (2.1%), which passes the limit of 3% that was set beforehand, as do its trends."], "members": [{"member": "e⁻ + Hf(NH3) → Hf⁺ + NH3 + 2 e⁻", "note": "In ωB97M-V, Hf⁺ is a mixture of spins (⟨S²⟩ is 0.91, against 0.75 for a pure doublet), and no energy is corrected for that. One determinant may give only part of the spin–orbit lowering of the free Hf⁺, so thresholds that produce it may be too high.", "ωB97M-V": 6.97, "PBE0-D3(BJ)": 7.24, "r²SCAN-D4": 7.26, "B2GP-PLYP-D3(BJ)": 7.1, "CCSD(T)": 7.0}, {"member": "e⁻ + HfCl(NH3) → HfCl⁺ + NH3 + 2 e⁻", "note": "In ωB97M-V, HfCl⁺ is a mixture of spins (⟨S²⟩ is 0.39, against 0.00 for a pure singlet), and no energy is corrected for that.", "ωB97M-V": 8.05, "PBE0-D3(BJ)": 8.06, "r²SCAN-D4": 8.02, "B2GP-PLYP-D3(BJ)": 8.15, "CCSD(T)": 8.12}, {"member": "e⁻ + HfCl2(NH3) → HfCl2⁺ + NH3 + 2 e⁻", "note": "In ωB97M-V, HfCl2(NH3) is a mixture of spins (⟨S²⟩ is 0.24, against 0.00 for a pure singlet), and no energy is corrected for that.", "ωB97M-V": 8.42, "PBE0-D3(BJ)": 8.28, "r²SCAN-D4": 8.28, "B2GP-PLYP-D3(BJ)": 8.29, "CCSD(T)": 8.38}, {"member": "e⁻ + HfCl3(NH3) → HfCl3⁺ + NH3 + 2 e⁻", "ωB97M-V": 8.8, "PBE0-D3(BJ)": 8.76, "r²SCAN-D4": 8.78, "B2GP-PLYP-D3(BJ)": 8.77, "CCSD(T)": 8.8}, {"member": "e⁻ + HfCl4(NH3) → HfCl4⁺ + NH3 + 2 e⁻", "ωB97M-V": 12.4, "PBE0-D3(BJ)": 12.18, "r²SCAN-D4": 12.14, "B2GP-PLYP-D3(BJ)": 12.41, "CCSD(T)": 12.48}], "agreement": {"margin": 0.05, "all methods": {"on_each_member's_sign": {"agree": 5, "disagree": 0}, "on_each_pair's_order": {"agree": 10, "disagree": 0}}, "PBE0-D3(BJ) against ωB97M-V": {"on_each_member's_sign": {"agree": 5, "disagree": 0}, "on_each_pair's_order": {"agree": 10, "disagree": 0}, "mean_difference": -0.024, "mean_absolute_difference_as_percent_of_the_mean_size": 1.5, "mean_absolute_difference_in_changes_between_members_as_percent_of_their_mean_size": 9.7}, "r²SCAN-D4 against ωB97M-V": {"on_each_member's_sign": {"agree": 5, "disagree": 0}, "on_each_pair's_order": {"agree": 10, "disagree": 0}, "mean_difference": -0.032, "mean_absolute_difference_as_percent_of_the_mean_size": 1.7, "mean_absolute_difference_in_changes_between_members_as_percent_of_their_mean_size": 10.5}, "B2GP-PLYP-D3(BJ) against ωB97M-V": {"on_each_member's_sign": {"agree": 5, "disagree": 0}, "on_each_pair's_order": {"agree": 10, "disagree": 0}, "mean_difference": 0.016, "mean_absolute_difference_as_percent_of_the_mean_size": 0.9, "mean_absolute_difference_in_changes_between_members_as_percent_of_their_mean_size": 5.6}, "CCSD(T) against ωB97M-V": {"on_each_member's_sign": {"agree": 5, "disagree": 0}, "on_each_pair's_order": {"agree": 10, "disagree": 0}, "mean_difference": 0.028, "mean_absolute_difference_as_percent_of_the_mean_size": 0.5, "mean_absolute_difference_in_changes_between_members_as_percent_of_their_mean_size": 2.7}}}, {"quantity": "the threshold at 0 K of dissociative attachment, with the electron on what remains, in eV", "methods_and_checks": ["A threshold is the least energy that an electron has to bring for the parts at rest, with no barrier or resonance calculated, and a negative one means that the step gives out energy. Single points in PySCF, in a triple-zeta basis with diffuse functions (quadruple zeta for CCSD(T)), on ωB97X-D3(BJ) structures, with a shared spin–orbit shift and, unless the value is vertical, zero-point energy. A member may never have been made. Each ion has the lowest form that any start reached. Other isomers weren't searched for, and may lie lower. Thresholds of attachment aren't checked against measurements."], "members": [{"member": "e⁻ + HfCl(NH3) → HfCl⁻ + NH3", "ωB97M-V": 0.74, "PBE0-D3(BJ)": 0.64, "r²SCAN-D4": 0.59, "B2GP-PLYP-D3(BJ)": 0.82, "CCSD(T)": 0.67}, {"member": "e⁻ + HfCl2(NH3) → HfCl2⁻ + NH3", "note": "In ωB97M-V, HfCl2(NH3) is a mixture of spins (⟨S²⟩ is 0.24, against 0.00 for a pure singlet), and no energy is corrected for that.", "ωB97M-V": -0.49, "PBE0-D3(BJ)": -0.4, "r²SCAN-D4": -0.3, "B2GP-PLYP-D3(BJ)": -0.52, "CCSD(T)": -0.58}, {"member": "e⁻ + HfCl3(NH3) → HfCl3⁻ + NH3", "ωB97M-V": -0.31, "PBE0-D3(BJ)": -0.18, "r²SCAN-D4": -0.1, "B2GP-PLYP-D3(BJ)": -0.31, "CCSD(T)": -0.45}, {"member": "e⁻ + HfCl4(NH3) → HfCl4⁻ + NH3", "ωB97M-V": -0.2, "PBE0-D3(BJ)": -0.17, "r²SCAN-D4": -0.18, "B2GP-PLYP-D3(BJ)": -0.07, "CCSD(T)": -0.16}], "agreement": {"margin": 0.05, "all methods": {"on_each_member's_sign": {"agree": 4, "disagree": 0}, "on_each_pair's_order": {"agree": 5, "disagree": 1}}, "PBE0-D3(BJ) against ωB97M-V": {"on_each_member's_sign": {"agree": 4, "disagree": 0}, "on_each_pair's_order": {"agree": 5, "disagree": 0, "too_close_to_tell": 1}, "mean_difference": 0.0375, "mean_absolute_difference_as_percent_of_the_mean_size": 20.1, "mean_absolute_difference_in_changes_between_members_as_percent_of_their_mean_size": 19.7}, "r²SCAN-D4 against ωB97M-V": {"on_each_member's_sign": {"agree": 4, "disagree": 0}, "on_each_pair's_order": {"agree": 5, "disagree": 1}, "mean_difference": 0.0675, "mean_absolute_difference_as_percent_of_the_mean_size": 32.8, "mean_absolute_difference_in_changes_between_members_as_percent_of_their_mean_size": 32.9}, "B2GP-PLYP-D3(BJ) against ωB97M-V": {"on_each_member's_sign": {"agree": 4, "disagree": 0}, "on_each_pair's_order": {"agree": 6, "disagree": 0}, "mean_difference": 0.045, "mean_absolute_difference_as_percent_of_the_mean_size": 13.8, "mean_absolute_difference_in_changes_between_members_as_percent_of_their_mean_size": 14.7}, "CCSD(T) against ωB97M-V": {"on_each_member's_sign": {"agree": 4, "disagree": 0}, "on_each_pair's_order": {"agree": 6, "disagree": 0}, "mean_difference": -0.065, "mean_absolute_difference_as_percent_of_the_mean_size": 19.5, "mean_absolute_difference_in_changes_between_members_as_percent_of_their_mean_size": 14.7}}}]}